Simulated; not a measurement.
{"formula": "Ca3InAs2N", "space_group": "Immm", "property": "lattice thermal conductivity", "of": {"temperature_K": 300}, "method": {"name": "harmonic phonons by finite displacements in r²SCAN", "program": "Our DFT code for the forces and phonopy 4.13 for the interpolation, with our own scripts for the force constants and sums", "known_error": "In our tests of r²SCAN, 11 of 136 crystals with a measured structure had an imaginary mode, and in 7 crystals whose lowest mode was at 20i to 73i cm⁻¹, VASP's lay within 9 cm⁻¹ of it."}, "notes": ["The electrons are smeared by 0.15 eV, which weakens any anomaly that comes from the Fermi surface.", "In a metal an imaginary mode can depend on the functional: in our test on a compound without moments, one of about 70i cm⁻¹ in r²SCAN was a real 75 in PBEsol.", "The k-points can move a metal's low modes far: in our tests a denser mesh raised one by half in one metal, and made a large imaginary one real in another.", "Wavevectors q are in the reciprocal axes of the conventional cell."], "caution": "Some of these results are doubtful; see the notes after them.", "values": {"conductivity_W_per_m_K": null}, "structure": {"cell": {"a": 4.421, "b": 4.594, "c": 15.184}, "sites": [["Ca", "2a", 0, 0, 0], ["Ca", "4j", 0.5, 0, 0.335], ["In", "2c", 0.5, 0.5, 0], ["As", "4j", 0.5, 0, 0.1374], ["N", "2d", 0.5, 0, 0.5]], "relaxed_in": "r²SCAN", "starting_structure": "a calculated one from the Alexandria database"}, "ground_state": {"method": "r²SCAN", "program": "our DFT code", "energy_above_hull_meV_per_atom": 43, "magnetic_order": "none"}, "notes_on_the_results": {"notes": ["No conductivity was calculated, since the Boltzmann equation needs every phonon to be real.", "The imaginary modes weren't calculated again with more k-points, although too few can make one where the bands are steep.", "There are imaginary modes at 1 of the 5 wavevectors that were calculated. The lowest calculated mode is 38i cm⁻¹ at q = (1/2, 1/2, 0). It has 73% of its kinetic energy on In and 21% on Ca. So the crystal, as calculated, would distort at 0 K, unless zero-point motion prevents it. Heat can make such a structure stable, which harmonic phonons can't show.", "The remaining notes are on the crystal's structure and ground state.", "The ground state's bands, in r²SCAN, touch or overlap only slightly, and that functional can close a real gap."]}, "run_times": {"this_property": ["Our DFT code, r²SCAN single point (7 atoms, 576 k-points): 24 s on 4 vCPUs (AMD EPYC).", "Our DFT code, r²SCAN single point, 39 runs: from 18 s (7 atoms, 576 k-points) to 41 s (14 atoms, 288 k-points) on 16 vCPUs, summing to 20 min.", "phonopy, phonon spectrum and thermal properties from given force constants (7 atoms): 2 s on 4 vCPUs (Intel Xeon).", "phonopy, phonon density of states from given force constants (7 atoms): 1 s on 4 vCPUs (Intel Xeon).", "Together these used 5.2 vCPU-hours."]}}